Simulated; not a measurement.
{"fragment": "Ru(EtCp)2", "formula": "RuC14H18", "abbreviations": {"EtCp": "ethylcyclopentadienyl, C7H9"}, "face": "Ru(10-11)", "about": "Part of a network of reactions for the thermal atomic layer deposition of Ru on itself. The slab was cut from the crystal at rev-vdW-DF2's lattice (a = 2.711, c = 4.276 Å), and is 6.5 Å thick, with its lowest 50% of atoms held. In rev-vdW-DF2 its surface energy is 10% above that of the lowest face that was tried, (0001). In rev-vdW-DF2's tests of this slab with Cl, CO and an adatom, a finer k-mesh than the energies' moved an energy of adsorption by up to 0.02 eV (1.0%), a wider cell (where the site was the same) by 0.008 eV (0.4%), and more held layers by 0.09 eV (4.8%), where the percentages are of those energies' mean size.", "method": "Plane-wave PAW DFT. rev-vdW-DF2 made the structures and vibrations, from starts that learned potentials proposed, and r²SCAN+rVV10, optB88-vdW and RPBE are single points on those structures. optB88-vdW is close kin to rev-vdW-DF2, so their agreement shows little, and RPBE has no dispersion, so it binds large fragments too weakly. A star marks what is adsorbed. Each fragment is alone in its cell on a clean face, where a film that grows is crowded and rough. Energies are electronic, with no zero-point energy unless they say so. The slab is Ru96, with its lowest 48 atoms held, in a cell of 1.59 nm² by 27.5 Å, with a dipole correction. Its k-mesh is 2×2 shifted for structures and 2×2 shifted for energies, which are extrapolated from a Gaussian smearing of 0.2 eV. Each energy had a search for lower electronic states. rev-vdW-DF2's also tested for a magnet, and the other methods have spin only where it found one. Free molecules and solids were relaxed in rev-vdW-DF2 too, in cells and meshes of their own, and each method has one cutoff for them and the slab. Atoms count as bonded within 1.22 times the sum of their covalent radii plus 0.1 Å, and hollows of different stacking aren't told apart. Wavenumbers are with the slab held still, so by the reduced mass the stretch of a bond to one of its atoms is too low, by up to about half where that atom is much the lighter.", "search": "The learned potential PET-MAD relaxed 112 starts, which were made by bringing the free molecule down onto the face, so a form that lies behind a barrier isn't among them. It then tried 96 changes to the lowest. Another learned potential relaxed 144 more starts. DFT relaxed 4 of the proposed structures. Its metal stayed off the slab. ", "known_errors": ["Against 9 binding energies of H, O and small molecules on Ru, Rh and Ir, derived from measurements, the mean absolute error was 0.33 eV (29% of the mean size) in rev-vdW-DF2, 0.49 (43%) in r²SCAN+rVV10, 0.33 (29%) in optB88-vdW and 0.29 (25%) in RPBE. In rev-vdW-DF2, all of them were too strong. RPBE's error is mostly that of NH₃ and two alkanes, which it binds too weakly or not at all. In rev-vdW-DF2, 7 differences between them of over 0.2 eV (0.61 on average) were 25% off, and 100% had the right sign. So rev-vdW-DF2 missed our pass mark (0.2 eV and 25%, with differences under 50% off and 85% right in sign). Trends between faces are barely tested. No measured case had a halogen, a precursor or a large ligand, or was on Mo or a compound.", "In all 26 whole reactions that were checked against tabulated enthalpies (of metal halides, carbonyls and RuO₄), all four methods put the way from the gaseous precursor to the film too far uphill, by a mean 1.6 to 1.9 eV a molecule (47% to 57% of the mean size). Their spread doesn't show this error, and how it's shared among the steps is unknown.", "A random 75 early fragments were searched again, about three times as hard and from another seed. In rev-vdW-DF2 that found a state over 0.1 eV lower (3% of a mean formation energy) in 6 of them, by at most 0.8 eV. The larger ones among them had had about 50 to 65 starts on PET-MAD, where later ones have 112."], "first_starts_that_became_something_else_on_PET-MAD": {"Ru(cyclo[C(CH2CH3)CCHCHCH])(EtCp)* + H*": 1}, "adsorption_energy_eV": {"reaction": "Ru(EtCp)2(g) → Ru(EtCp)2*", "rev-vdW-DF2": -1.66, "r²SCAN+rVV10": -2.07, "optB88-vdW": -1.61, "RPBE": 0.57, "range": "2.64 eV, 179% of their mean size (0.46 eV without RPBE)", "signs": "differ, but only by RPBE's"}, "formation_energy_eV": {"reaction": "Ru(solid) + 14 CH4(g) → Ru(EtCp)2* + 19 H2(g)", "rev-vdW-DF2": 12.46, "r²SCAN+rVV10": 13.78, "optB88-vdW": 12.5, "RPBE": 16.56, "range": "4.10 eV, 30% of their mean size (1.32 eV without RPBE)", "signs": "agree"}, "desorption": {"about": "Whole, by detailed balance with an ideal gas, assuming that every collision sticks with no barrier, on 15 sites a nm². It may react sooner. The adsorbate's atoms vibrate harmonically on a rigid slab, with imaginary modes and those under 50 cm⁻¹ raised to that, which understates the entropy of what is loosely bound.", "°C": [200, 300, 400], "rev-vdW-DF2_zero_point_change_on_adsorbing_eV": -0.14, "free_energy_of_adsorption_at_10_Pa_eV": {"rev-vdW-DF2": [-0.38, -0.09, 0.19], "r²SCAN+rVV10": [-0.78, -0.5, -0.22], "optB88-vdW": [-0.32, -0.04, 0.24]}, "log10_rate_constant_per_s": {"rev-vdW-DF2": [-0.3, 2.8, 5.0], "r²SCAN+rVV10": [-4.7, -0.7, 2.0], "optB88-vdW": [0.2, 3.3, 5.4], "range": [4.9, 4.0, 3.4]}, "unbound_at_this_structure_or_too_weakly_bound_for_a_rate_in": ["RPBE"]}, "in_rev-vdW-DF2": {"bonded": "C to 1 Ru (×2); C to 2 Ru (×2)", "bonds_to_the_slab_Å": {"C26–Ru(s)": [2.33], "C28–Ru(s)": [2.29, 2.35], "C30–Ru(s)": [2.3, 2.33], "C32–Ru(s)": [2.32]}, "own_bonds_Å": {"C2–C6": 1.53, "Ru1–C9": 2.2, "C6–C9": 1.5, "Ru1–C10": 2.18, "C9–C10": 1.44, "Ru1–C12": 2.17, "C10–C12": 1.44, "Ru1–C14": 2.17, "C12–C14": 1.43, "Ru1–C16": 2.17, "C9–C16": 1.44, "C14–C16": 1.44, "C18–C22": 1.53, "Ru1–C25": 2.17, "C22–C25": 1.5, "Ru1–C26": 2.23, "C25–C26": 1.45, "Ru1–C28": 2.24, "C26–C28": 1.49, "Ru1–C30": 2.24, "C28–C30": 1.49, "Ru1–C32": 2.21, "C25–C32": 1.45, "C30–C32": 1.5}, "bader_charge_e": -0.15, "bader_charges_e": {"Ru1": 0.64, "C2": 0.01, "C6": 0.07, "C9": -0.08, "C10": -0.11, "C12": -0.1, "C14": -0.1, "C16": -0.11, "C18": 0.03, "C22": 0.07, "C25": -0.07, "C26": -0.2, "C28": -0.27, "C30": -0.27, "C32": -0.2}, "work_function_eV": {"clean": 5.2, "with_it": 3.94}, "d_band_centre_of_the_bonded_atoms_when_clean_eV": -1.38, "largest_move_of_a_slab_atom_Å": 0.08, "wavenumbers_cm-1": "35 37 44 57 66 73 95 107 109 129 160 189 217 234 253 264 289 343 353 373 380 389 414 425 451 495 505 574 588 598 619 724 750 758 758 764 807 810 820 835 847 850 854 873 882 891 955 958 966 974 1003 1028 1037 1042 1042 1054 1054 1111 1123 1184 1187 1202 1213 1236 1238 1259 1297 1326 1333 1343 1361 1363 1376 1394 1408 1414 1424 1435 1444 1452 1454 2530 2578 2794 2813 2905 2931 2934 2950 2971 2994 3012 3017 3118 3123 3126 3129 3137 3147", "poses_and_their_eV_above_it_on_the_structures_mesh": [["C to 1 Ru (×2); C to 2 Ru (×2)", 0.0], ["C to 1 Ru (×2); C to 2 Ru (×2); H to 1 Ru (×2)", 0.01], ["C to 1 Ru (×2); C to 3 Ru; H to 1 Ru", 0.11], ["C to 1 Ru; C to 2 Ru (×2); H to 1 Ru", 0.19]], "structure_Å": "Ru1 0.00 0.00 3.79; C2 2.92 -2.52 3.27; H3 2.62 -1.86 2.43; H4 3.76 -2.02 3.78; H5 3.30 -3.46 2.83; C6 1.74 -2.80 4.20; H7 2.07 -3.47 5.01; H8 0.95 -3.34 3.65; C9 1.14 -1.57 4.83; C10 1.77 -0.29 5.02; H11 2.78 -0.02 4.71; C12 0.85 0.58 5.70; H13 1.04 1.61 5.99; C14 -0.36 -0.16 5.92; H15 -1.26 0.22 6.42; C16 -0.18 -1.47 5.37; H17 -0.93 -2.27 5.37; C18 -3.74 1.37 4.02; H19 -4.47 2.07 4.45; H20 -3.40 0.70 4.83; H21 -4.27 0.77 3.27; C22 -2.57 2.13 3.40; H23 -2.12 2.83 4.11; H24 -2.95 2.75 2.56; C25 -1.50 1.25 2.83; C26 -0.20 1.72 2.38; H27 0.26 2.64 2.71; C28 0.50 0.60 1.68; H29 1.62 0.45 1.78; C30 -0.44 -0.56 1.66; H31 -0.06 -1.63 1.76; C32 -1.69 -0.11 2.36; H33 -2.50 -0.77 2.67; Ru(s) -0.24 2.04 0.07; Ru(s) 1.82 0.31 -0.25; Ru(s) 0.06 -1.80 -0.24; Ru(s) -2.02 -0.09 0.06"}, "run_times": ["a search for a fragment's poses with the learned potential PET-MAD (129 atoms): 1,584 s on 16 vCPUs (AMD EPYC).", "relaxations with a learned potential, and not DFT (129 atoms): 42 s on one shared H100.", "rev-vdW-DF2 relaxation of a slab, 5 runs (96 to 129 atoms): 107 to 2,669 s each on 16 vCPUs (AMD EPYC, Intel Xeon).", "rev-vdW-DF2 single point on a slab, with a search for lower electronic states, 3 runs (96 to 129 atoms): 41 to 631 s each on 16 vCPUs (AMD EPYC).", "r²SCAN+rVV10 single point on a slab, with a search for lower electronic states, 2 runs (96 to 129 atoms): 284 to 444 s each on 16 vCPUs (AMD EPYC).", "optB88-vdW single point on a slab, with a search for lower electronic states, 2 runs (96 to 129 atoms): 58 to 167 s each on 16 vCPUs (AMD EPYC, Intel Xeon).", "RPBE single point on a slab, with a search for lower electronic states, 2 runs (96 to 129 atoms): 48 to 93 s each on 16 vCPUs (AMD EPYC).", "rev-vdW-DF2 force constants of an adsorbate by finite differences in the DFT code, 6 runs (129 atoms): 1,205 to 3,964 s each on 16 vCPUs (AMD EPYC, Intel Xeon)."]}